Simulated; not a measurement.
{"formula": "TlCu3Br8", "space_group": "Pm", "property": "magnetic ground state among collinear orders", "method": {"name": "r²SCAN+U+rVV10 (U = 3 eV on Cu)", "program": "dft", "known_error": "It can choose the wrong order, or give one to a crystal that really has none, and on three antiferromagnets of divalent Cu in our tests, r²SCAN with a U made the strongest coupling 1.3 to 1.9 times the measured one. Its competing phases and elements may have used any of our builds. Put on one zero, their energies agreed within 0.13 meV per atom in nine of ten, but about one magnetic run in fifty ended in another state."}, "notes": ["The moments are spins alone, and a site's is that within a sphere whose radius is about 0.4 of its atom's shortest bond.", "A label such as Cu1 counts that element's sites, in the structure's order.", "The values with spin–orbit coupling rest on a further run, with no atom moved and the spins started along c. All the others leave it out."], "caution": "Some of these results are doubtful; see the notes after them.", "structure": {"cell": {"a": 9.297, "b": 3.674, "c": 9.78, "beta": 104.29}, "sites": [["Tl", "1a", 0, 0, 0], ["Cu", "1a", 0.235, 0, 0.4496], ["Cu", "1b", 0.5758, 0.5, 0.8329], ["Cu", "1b", 0.8048, 0.5, 0.4058], ["Br", "1a", 0.2453, 0, 0.2063], ["Br", "1a", 0.4636, 0, 0.9346], ["Br", "1a", 0.6279, 0, 0.3529], ["Br", "1a", 0.7255, 0, 0.7591], ["Br", "1a", 0.9851, 0, 0.4895], ["Br", "1b", 0.0936, 0.5, 0.8341], ["Br", "1b", 0.3707, 0.5, 0.5721], ["Br", "1b", 0.8403, 0.5, 0.1181]], "relaxed_in": "r²SCAN+U+rVV10 (U = 3 eV on Cu)", "starting_structure": "a calculated one from the Alexandria database"}, "values": {"magnetic_order": "ferromagnetic", "kind_of_order_is_decided_in_this_method": true, "net_moment_μB_per_formula_unit": 1.61, "magnetisation_T": 0.058, "site_moments_μB": {"Cu1": -0.04, "Cu2": 0.44, "Cu3": 0.38, "Br4": 0.15, "Br5": 0.14, "Br7": -0.04, "Br2": 0.2, "Br3": 0.17}, "spin_polarisation_at_fermi_level_percent": -71, "with_spin_orbit": {"sizes_of_spin_moments_μB": {"Cu": {"from": 0.02, "to": 0.43}, "Br": {"from": 0.0, "to": 0.2}}, "net_spin_moment_μB_per_formula_unit": 1.74}, "without_it_on_the_same_k_points": {"sizes_of_spin_moments_μB": {"Cu": {"from": 0.02, "to": 0.44}, "Br": {"from": 0.0, "to": 0.2}}, "net_spin_moment_μB_per_formula_unit": 1.75}}, "ground_state": {"method": "r²SCAN+U+rVV10", "program": "dft", "energy_above_hull_meV_per_atom": 69}, "notes_on_the_results": {"notes": ["By their coarse meshes of k-points, the list's energies can be several meV off.", "The polarisation is averaged over about 0.1 eV, and is negative since it favours the minority spin.", "The crystal's relaxation began in space group Cm with 12 atoms in the primitive cell, and didn't keep that symmetry.", "This is the lowest state found from 36 collinear starts. The list's distances and energies, per magnetic atom, are from rougher runs with fewer k-points, on one structure from earlier in the search, far from the final one. One opposed order ends in a cell of another shape, which differs from this one by a strain of up to 25%, and lies 252 meV per magnetic atom above this state. That isn't a coupling of the spins. The atoms that count as magnetic here are 2/3 of the Cu.", "The electrons with a U may settle in several states, and this is the lowest that a search found in this cell.", "It isn't a half-metal: the majority spin has a gap of 0.11 eV, but the Fermi level lies 0.22 eV below it.", "The crystal comes out as a metal with its U, which suits insulators: a U favours moments, and an order of charges or orbitals that would open a gap can be missed."]}}